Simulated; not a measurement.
{"formula": "ZrOTe", "space_group": "P4/nmm", "property": "point defect", "of": {"defect": "Te vacancy"}, "method": {"name": "DD-RSH-CAM supercell at one k-point, with the atoms held where r²SCAN+rVV10 left them after a search in PBEsol, and corrected for its size", "program": "VASP 6.6.1, with our DFT code for the band gap and the permittivities, and pydefect 0.10.1 for the correction", "known_error": "Seven anion vacancies' levels were 0.2 eV from measured ones on average."}, "notes": ["Charges from +2 to 0 were calculated, in a supercell of 48 atoms whose images lie 10.3 Å apart. There, at one mean-value k-point, away from Γ, VASP relaxed five defect structures with PBEsol, and then, with r²SCAN+rVV10, the best at each charge that the defect held. A relaxation stops, often at its first step in the second functional, once it is predicted to gain under 4 meV more in the first or 8 meV in the second, and that gain is counted. One that runs out of steps may have up to 50 meV left. The size correction (after Kumagai and Oba) uses a static permittivity of 11 to 24 by axis.", "The remaining notes are on the crystal's structure and ground state.", "With spin–orbit coupling a gap in r²SCAN+rVV10 is usually too narrow, so it needn't be nearer the real one than the gap without."], "caution": "Some of these results are doubtful; see the notes after them.", "structure": {"origin_choice": 2, "cell": {"a": 3.646, "c": 8.987}, "sites": [["Zr", "2c", 0.25, 0.25, 0.1334], ["O", "2a", 0.75, 0.25, 0], ["Te", "2c", 0.25, 0.25, 0.6818]], "relaxed_in": "r²SCAN+rVV10", "starting_structure": "a calculated one from the Alexandria database"}, "values": {"host_band_gap_eV": 1.3, "stable_charges": null, "transition_levels": [{"charges": "+2/0", "above_valence_band_eV": null, "below_conduction_band_eV": null}]}, "ground_state": {"method": "r²SCAN+rVV10", "program": "our DFT code", "energy_above_hull_meV_per_atom": 21, "magnetic_order": "none"}, "notes_on_the_results": {"notes": ["VASP then ran DD-RSH-CAM on two of the defect's structures and on the perfect cell, with the atoms held. Those are the states that were stable in r²SCAN or might become so, and the hybrid hasn't tested any other charge. The valence-band top is the perfect cell's highest level, moved by r²SCAN's step from its k-point to the true top, and the gap of 1.3 eV is DD-RSH-CAM's by our DFT code. These values leave out spin–orbit coupling, which narrows the ground state's gap by 0.23 eV. DD-RSH-CAM's share of exact exchange falls from 100% at short range to 9% at long range, which is the inverse of the crystal's electronic permittivity, and is half way between at 0.4 Å. Where a band edge is made of d levels whose shell isn't full, DD-RSH-CAM's gap can be far too wide: by 1 to 3 eV in the monoxides from MnO to NiO (Liu et al., 2020, J. Phys.: Condens. Matter 32, 015502). In our tests it is 0.7 eV too wide in TiO₂, whose shell is empty, and in LiCoO₂, whose cobalt has no moment, it is 6.5 eV where HSE06 gives 4.2.", "As the Fermi level rises through the gap, the defect's charge seems to go from +2 to 0. (+2/0) isn't settled: at a charge of +1, not every starting structure settled in the search for a distortion that traps its electron. Whatever that state's energy, the charges +2 and 0 cross 1.05 eV above the valence-band top and 0.25 eV below the conduction-band bottom. The charge of 0 may not be stable at all, since the state at a charge of +1 may lie lower. No negative state was found to be stable in the gap.", "Counting from the valence-band top, the study from r²SCAN+rVV10's energies, in HSE06's gap of 1.3 eV, has (+2/0) unsettled at 0.91 eV.", "At a charge of +2, its 4 nearest Zr (at first 3.07 Å away) move about 0.15 Å outwards, its 4 nearest O (at first 3.39 Å away) move about 0.05 Å inwards, and its 4 nearest Te (at first 3.65 Å away) move about 0.25 Å inwards. At a charge of 0, its 4 nearest Zr (at first 3.07 Å away) move by under 0.05 Å on average, its 4 nearest O (at first 3.39 Å away) move about 0.05 Å outwards, and its 4 nearest Te (at first 3.65 Å away) move about 0.2 Å inwards.", "No run was made at a negative charge, since the search stops where PBEsol shows no level of the defect's own for more electrons, so such a state isn't ruled out. Not every starting structure settled in the search for a distortion that traps an electron at a charge of +2, so a lower state at a charge of +1 may have been missed.", "The remaining notes are on the crystal's structure and ground state.", "At its size, the gap in r²SCAN+rVV10 is typically 20 to 40% too narrow, by our tests, and can be under half the real one."]}, "run_times": {"this_property": ["Our DFT code, r²SCAN DFPT permittivity and Born charges with their ground state (6 atoms, 196 k-points, 1,176-point k-mesh for the density and further k-points of its own for the field's response): 55 s on 4 vCPUs (AMD EPYC 9R45).", "Our DFT code, RPA@r²SCAN dielectric matrix at one q-point with its ground state (6 atoms, 9 k-points, 1,072 empty bands, 150 eV screening cutoff): 18 s on 16 vCPUs (Intel Xeon).", "Our DFT code, DD-RSH-CAM single point (6 atoms, 128 k-points): 22 s on 16 vCPUs (Intel Xeon).", "Our DFT code, DD-RSH-CAM's screened stand-in single point with band energies (6 atoms, 128 k-points, bands at 2 k-points): 42 s on 16 vCPUs (Intel Xeon).", "Our DFT code, r²SCAN single point, 2 runs (6 atoms): 6 s (100 k-points) and 6 s (294 k-points) on 4 vCPUs (AMD EPYC).", "Our DFT code, r²SCAN single point with band energies, 2 runs (6 atoms, 196 k-points): 7 s (bands at 17 k-points) and 11 s (bands at 123 k-points) on 4 vCPUs (AMD EPYC).", "Our DFT code, HSE06 single point with band energies (6 atoms, 128 k-points, bands at 2 k-points): 37 s on 16 vCPUs (Intel Xeon).", "Our DFT code, r²SCAN single point with band energies (6 atoms, 144 k-points, bands at 4 k-points): 7 s on 4 vCPUs (Intel Xeon).", "Our DFT code, r²SCAN DFPT Γ-point phonons, permittivity and Born charges with their ground state (6 atoms, 196 k-points, 1,176-point k-mesh for the density and further k-points of its own for the field's response): 56 s on 16 vCPUs (Intel Xeon).", "pydefect, finite-size charge corrections, 5 runs: 2 s each on 4 vCPUs, summing to 10 s.", "Its runs, timed or not, include those on the perfect crystal, and the semilocal search for the defect's structures."]}}